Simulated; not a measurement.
{"material": "amorphous Si₃N₄ on Si", "family": "amorphous insulators on silicon, germanium and other cubic channels", "design": {"channel": "Si", "host": "Si", "guest": null, "share": 0.2, "nitrogen": 1}, "what": "one periodic stack of amorphous Si₃N₄ and Si(001), with two interfaces", "formula": "N100Si155", "method": "A stack is periodic, with two abrupt interfaces on Si(001), and has no native oxide, interlayer, hydrogen or fixed charge. The insulator has just enough extra anions to take the electrons of the faces' cut bonds. The insulator was melted and quenched between the faces by the learned potential PET-MAD, with every mass set to 25 u, under restraints that keep the channel whole, its back bonds free of anions, the anions apart and the film unpolarised. Then r²SCAN relaxed it for up to about eight steps at one k-point, with the channel's inner planes held, and lined up the two sides by the potentials at their atoms. The insulator's edges are medians over 4 cells of the glass alone, which PET-MAD quenched and r²SCAN relaxed. They are from PBE0 with 1/ε∞ of exact exchange, in one snapshot of PET-MAD's zero-point and 300 K vibrations. The channel's edges are HSE06's at r²SCAN's lattice, with the valence edge raised as spin–orbit coupling raises r²SCAN's. The code is our DFT code, but for the channel's lattice and spin–orbit shift and the glass's ε∞, which are VASP's.", "check_against_measurements": {"summary": "This method failed its check, against internal photoemission from one group on 12 channels and photoemission from seven groups on silicon. Between channels, a change in the insulator's conduction edge over the channel's valence edge was 0.68 eV off (root mean square), where 0.5 was allowed and predicting no change gives 0.70. A change of insulator was 0.69 eV off for electrons, against 0.64, and 0.87 for holes, against 0.92. Without silica, both were about twice as far off as predicting no change. Against internal photoemission, the conduction edges of insulators other than silica lay 0.5 eV too low on silicon, on average, and 0.5 eV too high on germanium. Barriers for holes were 0.7 eV too high on average, and Al₂O₃'s and HfO₂'s on silicon 0.9 to 2.3 eV too high. Nine of the alloy channels weren't compared, SiGe among them. The channel's gap, which the barrier for electrons subtracts, is unchecked, as are the density, the permittivity and the bonds.", "properties": {}}, "caveats": ["The potential feels no long-range field, and it sets where the ions near the interface end up, and so the interface's dipole. Melting eight pairs again in r²SCAN moved their mean barriers by up to 0.7 eV, and the standard errors leave that out.", "A stack has a gap if r²SCAN gives it over 0.3 eV at its one k-point. The others are averaged in, and the mean is unsound if they are the majority.", "By our own rule, a cell is partly crystallised if its cations' strongest Bragg peak is over half a perfect crystal's. Glassy ones have 0.15 to 0.4 of it, and some lie between.", "The hybrid's gaps of these glasses can miss those of real films by about 2 eV either way. Silica's is 9.9 eV against a measured 8.9 (Afanas'ev and Stesmans, 2000)."], "this_stack": {"electron_barrier_ev": null, "hole_barrier_ev": null, "r2scan_gap_at_one_k_point_ev": 0.088}, "mean_of_all_stacks": {"electron_barrier_ev": null, "hole_barrier_ev": null, "percent_with_a_gap": 20.0}, "partly_crystallised": false, "strongest_bragg_peak_of_the_cations": 0.168, "mean_atom_of_the_channel_faces": {"bonds_to_insulator_anions": 1.875, "bonds_to_insulator_cations": 0.188, "bonds_along_the_face": 0.125, "share_with_under_four_bonds": 0.062}, "largest_force_left_ev_angstrom": 0.129, "quench_ps": 13.8, "structure_from_learned_potential": {"lattice_angstrom": [[10.88, 0.0, 0.0], [0.0, 10.88, 0.0], [0.0, 0.0, 32.411]], "sites_fractional": [["Si", 0.0032, 0.0133, 0.4193], ["Si", 0.2232, 0.211, 0.4212], ["Si", 0.0772, 0.5496, 0.4264], ["Si", 0.2581, 0.7743, 0.4047], ["Si", 0.4839, 0.985, 0.4092], ["Si", 0.6852, 0.1926, 0.4307], ["Si", 0.4839, 0.5121, 0.4265], ["Si", 0.743, 0.6883, 0.4326], ["Si", 0.1328, 0.3776, 0.3818], ["Si", 0.3607, 0.1186, 0.3722], ["Si", 0.1175, 0.8948, 0.3699], ["Si", 0.3765, 0.6226, 0.3749], ["Si", 0.6046, 0.3596, 0.3867], ["Si", 0.8553, 0.1252, 0.3825], ["Si", 0.6397, 0.8587, 0.3832], ["Si", 0.8885, 0.6091, 0.3855], ["Si", 0.9919, 0.2536, 0.3401], ["Si", 0.2476, 0.0006, 0.3292], ["Si", 0.9935, 0.7461, 0.3375], ["Si", 0.2508, 0.4947, 0.3352], ["Si", 0.4948, 0.2495, 0.3365], ["Si", 0.7503, 0.9933, 0.3376], ["Si", 0.5073, 0.7507, 0.3366], ["Si", 0.7463, 0.4896, 0.3419], ["Si", 0.125, 0.125, 0.2937], ["Si", 0.375, 0.375, 0.2937], ["Si", 0.125, 0.625, 0.2937], ["Si", 0.375, 0.875, 0.2937], ["Si", 0.625, 0.125, 0.2937], ["Si", 0.875, 0.375, 0.2937], ["Si", 0.625, 0.625, 0.2937], ["Si", 0.875, 0.875, 0.2937], ["Si", 0.0, 0.0, 0.2518], ["Si", 0.25, 0.25, 0.2518], ["Si", 0.0, 0.5, 0.2518], ["Si", 0.25, 0.75, 0.2518], ["Si", 0.5, 0.0, 0.2518], ["Si", 0.75, 0.25, 0.2518], ["Si", 0.5, 0.5, 0.2518], ["Si", 0.75, 0.75, 0.2518], ["Si", 0.125, 0.375, 0.2098], ["Si", 0.375, 0.125, 0.2098], ["Si", 0.125, 0.875, 0.2098], ["Si", 0.375, 0.625, 0.2098], ["Si", 0.625, 0.375, 0.2098], ["Si", 0.875, 0.125, 0.2098], ["Si", 0.625, 0.875, 0.2098], ["Si", 0.875, 0.625, 0.2098], ["Si", 0.0, 0.25, 0.1678], ["Si", 0.25, 0.0, 0.1678], ["Si", 0.0, 0.75, 0.1678], ["Si", 0.25, 0.5, 0.1678], ["Si", 0.5, 0.25, 0.1678], ["Si", 0.75, 0.0, 0.1678], ["Si", 0.5, 0.75, 0.1678], ["Si", 0.75, 0.5, 0.1678], ["Si", 0.125, 0.125, 0.1259], ["Si", 0.375, 0.375, 0.1259], ["Si", 0.125, 0.625, 0.1259], ["Si", 0.375, 0.875, 0.1259], ["Si", 0.625, 0.125, 0.1259], ["Si", 0.875, 0.375, 0.1259], ["Si", 0.625, 0.625, 0.1259], ["Si", 0.875, 0.875, 0.1259], ["Si", 0.9994, 0.0011, 0.0856], ["Si", 0.2555, 0.2555, 0.0826], ["Si", 0.9919, 0.5099, 0.0844], ["Si", 0.2478, 0.7565, 0.0829], ["Si", 0.5042, 0.0008, 0.0844], ["Si", 0.7428, 0.2578, 0.0863], ["Si", 0.4981, 0.5028, 0.081], ["Si", 0.7501, 0.7514, 0.0808], ["Si", 0.1342, 0.4003, 0.0464], ["Si", 0.3959, 0.1365, 0.0418], ["Si", 0.138, 0.9037, 0.0416], ["Si", 0.3776, 0.6378, 0.0398], ["Si", 0.6346, 0.3816, 0.0393], ["Si", 0.866, 0.1275, 0.0494], ["Si", 0.6388, 0.8966, 0.0396], ["Si", 0.8716, 0.6257, 0.0363], ["Si", 0.0067, 0.2545, 0.0175], ["Si", 0.287, 0.0134, 0.9969], ["Si", 0.0136, 0.768, 0.0058], ["Si", 0.2168, 0.5524, 0.9985], ["Si", 0.5582, 0.2211, 0.9995], ["Si", 0.7272, 0.0674, 0.997], ["Si", 0.4918, 0.7893, 0.0023], ["Si", 0.7911, 0.4394, 0.9911], ["N", 0.5666, 0.7286, 0.6618], ["N", 0.1031, 0.7593, 0.891], ["Si", 0.4058, 0.3624, 0.637], ["Si", 0.6349, 0.706, 0.5665], ["N", 0.1403, 0.6983, 0.4341], ["Si", 0.6792, 0.2793, 0.5128], ["N", 0.5079, 0.3432, 0.5944], ["Si", 0.4787, 0.2049, 0.5695], ["N", 0.5389, 0.7497, 0.9523], ["Si", 0.5721, 0.4856, 0.7123], ["Si", 0.1922, 0.7574, 0.5276], ["N", 0.8846, 0.4523, 0.6268], ["N", 0.2504, 0.4784, 0.9528], ["Si", 0.2231, 0.8973, 0.7124], ["N", 0.0883, 0.0502, 0.5383], ["Si", 0.9574, 0.5846, 0.6089], ["N", 0.2914, 0.8143, 0.7504], ["N", 0.3214, 0.1783, 0.5784], ["N", 0.1772, 0.89, 0.4839], ["N", 0.6148, 0.5881, 0.4434], ["N", 0.2207, 0.6005, 0.5464], ["Si", 0.7744, 0.7855, 0.8741], ["N", 0.8015, 0.206, 0.6392], ["N", 0.575, 0.3731, 0.7451], ["Si", 0.1239, 0.6758, 0.6775], ["N", 0.7203, 0.9079, 0.6275], ["N", 0.7976, 0.2864, 0.7925], ["N", 0.3739, 0.885, 0.9803], ["N", 0.6602, 0.56, 0.5966], ["Si", 0.2602, 0.3995, 0.4833], ["Si", 0.261, 0.3079, 0.8524], ["N", 0.5585, 0.6455, 0.5245], ["N", 0.9426, 0.8961, 0.4467], ["N", 0.2084, 0.273, 0.7204], ["N", 0.19, 0.3673, 0.5316], ["Si", 0.9421, 0.291, 0.7654], ["Si", 0.0448, 0.6931, 0.9345], ["N", 0.2065, 0.8186, 0.8291], ["N", 0.9332, 0.2649, 0.7138], ["N", 0.7203, 0.5196, 0.6913], ["Si", 0.2075, 0.3794, 0.7602], ["N", 0.3704, 0.2077, 0.6571], ["N", 0.2305, 0.8469, 0.5703], ["Si", 0.3962, 0.1959, 0.9252], ["N", 0.0151, 0.2557, 0.5843], ["N", 0.8992, 0.3359, 0.9942], ["Si", 0.2377, 0.5735, 0.6004], ["N", 0.8442, 0.6743, 0.636], ["Si", 0.0712, 0.1595, 0.7181], ["Si", 0.3747, 0.8185, 0.5947], ["N", 0.8542, 0.1916, 0.8743], ["N", 0.3313, 0.6898, 0.9089], ["N", 0.9633, 0.5588, 0.5543], ["N", 0.9712, 0.0599, 0.6859], ["N", 0.4055, 0.9527, 0.6251], ["Si", 0.0551, 0.8071, 0.4632], ["N", 0.5265, 0.2152, 0.5194], ["N", 0.0404, 0.1569, 0.7722], ["Si", 0.4345, 0.084, 0.7864], ["Si", 0.8418, 0.523, 0.9052], ["N", 0.2868, 0.1164, 0.9499], ["Si", 0.6034, 0.3885, 0.9165], ["Si", 0.5987, 0.6702, 0.9108], ["Si", 0.5641, 0.9462, 0.6101], ["N", 0.2405, 0.5387, 0.7579], ["N", 0.5415, 0.104, 0.4428], ["Si", 0.9711, 0.1273, 0.5595], ["N", 0.2758, 0.0538, 0.7941], ["N", 0.2881, 0.6602, 0.6865], ["N", 0.1177, 0.8385, 0.6799], ["N", 0.9875, 0.9056, 0.6063], ["Si", 0.0535, 0.7437, 0.8396], ["N", 0.1213, 0.6706, 0.9816], ["Si", 0.3354, 0.8913, 0.4778], ["Si", 0.5155, 0.9195, 0.8607], ["N", 0.4463, 0.1175, 0.7341], ["Si", 0.4053, 0.8138, 0.9338], ["Si", 0.2155, 0.3024, 0.5775], ["N", 0.8476, 0.4672, 0.8546], ["N", 0.7899, 0.7736, 0.5575], ["N", 0.2436, 0.4437, 0.8794], ["Si", 0.2546, 0.7964, 0.8783], ["Si", 0.8926, 0.684, 0.5261], ["Si", 0.5818, 0.0478, 0.7197], ["Si", 0.7891, 0.3193, 0.8456], ["N", 0.0357, 0.0564, 0.9188], ["N", 0.6406, 0.317, 0.8696], ["N", 0.3873, 0.5031, 0.4763], ["Si", 0.3203, 0.1703, 0.7069], ["N", 0.3635, 0.6652, 0.6108], ["Si", 0.0508, 0.9641, 0.6539], ["Si", 0.4363, 0.1611, 0.479], ["Si", 0.8873, 0.5881, 0.8159], ["N", 0.9969, 0.5418, 0.9217], ["N", 0.2713, 0.2975, 0.8001], ["Si", 0.6605, 0.5651, 0.4932], ["Si", 0.6306, 0.4223, 0.573], ["N", 0.65, 0.4321, 0.5197], ["Si", 0.3458, 0.5318, 0.9116], ["Si", 0.9193, 0.9527, 0.9319], ["Si", 0.6566, 0.2608, 0.7638], ["N", 0.0329, 0.7426, 0.5116], ["N", 0.8221, 0.5717, 0.7708], ["N", 0.7428, 0.2909, 0.5694], ["N", 0.4666, 0.4769, 0.6682], ["Si", 0.7291, 0.7712, 0.657], ["N", 0.7909, 0.0465, 0.9493], ["Si", 0.3352, 0.6512, 0.737], ["N", 0.0768, 0.2863, 0.9239], ["N", 0.1142, 0.4787, 0.4737], ["N", 0.7556, 0.7552, 0.7096], ["Si", 0.124, 0.9546, 0.5815], ["N", 0.7591, 0.2307, 0.474], ["N", 0.0474, 0.6183, 0.8091], ["Si", 0.3034, 0.897, 0.7973], ["N", 0.4575, 0.9363, 0.8113], ["N", 0.0155, 0.6214, 0.7148], ["N", 0.3424, 0.7584, 0.5058], ["N", 0.9585, 0.8168, 0.9571], ["N", 0.3792, 0.8714, 0.429], ["N", 0.7425, 0.436, 0.9387], ["N", 0.8327, 0.0577, 0.5681], ["N", 0.705, 0.1435, 0.7216], ["N", 0.0506, 0.4061, 0.7705], ["Si", 0.7279, 0.1504, 0.596], ["N", 0.5539, 0.1797, 0.8021], ["Si", 0.7565, 0.5395, 0.6409], ["N", 0.1151, 0.1128, 0.4472], ["Si", 0.1683, 0.1652, 0.8017], ["N", 0.7575, 0.6587, 0.9083], ["Si", 0.5472, 0.1991, 0.8538], ["N", 0.5105, 0.5215, 0.9108], ["N", 0.5171, 0.2706, 0.9478], ["Si", 0.4088, 0.6225, 0.5101], ["N", 0.132, 0.2043, 0.8522], ["Si", 0.1722, 0.0457, 0.4917], ["Si", 0.127, 0.4346, 0.9195], ["N", 0.2665, 0.4152, 0.6119], ["N", 0.6011, 0.0591, 0.877], ["N", 0.887, 0.7316, 0.8421], ["N", 0.3951, 0.2291, 0.8742], ["N", 0.7968, 0.6444, 0.4852], ["N", 0.8322, 0.9271, 0.8874], ["N", 0.6094, 0.7906, 0.8712], ["Si", 0.099, 0.506, 0.5266], ["Si", 0.8335, 0.6167, 0.7226], ["N", 0.1664, 0.0377, 0.6241], ["N", 0.3799, 0.903, 0.891], ["N", 0.3374, 0.0438, 0.4948], ["N", 0.103, 0.6173, 0.6271], ["Si", 0.1262, 0.1536, 0.9494], ["Si", 0.3161, 0.0895, 0.6245], ["Si", 0.5917, 0.7579, 0.7153], ["Si", 0.8419, 0.1618, 0.6898], ["Si", 0.7555, 0.0655, 0.8947], ["Si", 0.4306, 0.6347, 0.6589], ["N", 0.581, 0.0967, 0.5937], ["N", 0.5318, 0.8226, 0.579], ["N", 0.3192, 0.2687, 0.4608], ["N", 0.2133, 0.0496, 0.7078], ["Si", 0.8359, 0.9014, 0.5884], ["N", 0.1035, 0.1447, 0.9997], ["Si", 0.076, 0.5601, 0.7611], ["N", 0.5594, 0.9038, 0.724], ["Si", 0.0115, 0.1844, 0.8863], ["Si", 0.8818, 0.3113, 0.608], ["N", 0.4981, 0.6345, 0.7332]]}, "structure_after_r2scan": {"lattice_angstrom": [[10.88, 0.0, 0.0], [0.0, 10.88, 0.0], [0.0, 0.0, 32.411]], "sites_fractional": [["Si", 0.0013, 0.0097, 0.418], ["Si", 0.2225, 0.2053, 0.4204], ["Si", 0.0757, 0.5441, 0.4252], ["Si", 0.2563, 0.7708, 0.4037], ["Si", 0.4829, 0.9793, 0.4086], ["Si", 0.6829, 0.1874, 0.4298], ["Si", 0.4802, 0.5071, 0.4254], ["Si", 0.7391, 0.6822, 0.4311], ["Si", 0.132, 0.3737, 0.3811], ["Si", 0.3603, 0.1142, 0.3719], ["Si", 0.1166, 0.8932, 0.3693], ["Si", 0.375, 0.6201, 0.374], ["Si", 0.6018, 0.3556, 0.3867], ["Si", 0.852, 0.1232, 0.3823], ["Si", 0.6395, 0.854, 0.3831], ["Si", 0.8877, 0.6062, 0.3851], ["Si", 0.9904, 0.2506, 0.3397], ["Si", 0.246, 0.9986, 0.3288], ["Si", 0.9931, 0.7446, 0.337], ["Si", 0.2494, 0.4926, 0.3346], ["Si", 0.493, 0.2469, 0.336], ["Si", 0.7488, 0.9905, 0.3373], ["Si", 0.5064, 0.7494, 0.3363], ["Si", 0.7448, 0.4881, 0.3417], ["Si", 0.125, 0.125, 0.2937], ["Si", 0.375, 0.375, 0.2937], ["Si", 0.125, 0.625, 0.2937], ["Si", 0.375, 0.875, 0.2937], ["Si", 0.625, 0.125, 0.2937], ["Si", 0.875, 0.375, 0.2937], ["Si", 0.625, 0.625, 0.2937], ["Si", 0.875, 0.875, 0.2937], ["Si", 0.0, 0.0, 0.2518], ["Si", 0.25, 0.25, 0.2518], ["Si", 0.0, 0.5, 0.2518], ["Si", 0.25, 0.75, 0.2518], ["Si", 0.5, 0.0, 0.2518], ["Si", 0.75, 0.25, 0.2518], ["Si", 0.5, 0.5, 0.2518], ["Si", 0.75, 0.75, 0.2518], ["Si", 0.125, 0.375, 0.2098], ["Si", 0.375, 0.125, 0.2098], ["Si", 0.125, 0.875, 0.2098], ["Si", 0.375, 0.625, 0.2098], ["Si", 0.625, 0.375, 0.2098], ["Si", 0.875, 0.125, 0.2098], ["Si", 0.625, 0.875, 0.2098], ["Si", 0.875, 0.625, 0.2098], ["Si", 0.0, 0.25, 0.1678], ["Si", 0.25, 0.0, 0.1678], ["Si", 0.0, 0.75, 0.1678], ["Si", 0.25, 0.5, 0.1678], ["Si", 0.5, 0.25, 0.1678], ["Si", 0.75, 0.0, 0.1678], ["Si", 0.5, 0.75, 0.1678], ["Si", 0.75, 0.5, 0.1678], ["Si", 0.125, 0.125, 0.1259], ["Si", 0.375, 0.375, 0.1259], ["Si", 0.125, 0.625, 0.1259], ["Si", 0.375, 0.875, 0.1259], ["Si", 0.625, 0.125, 0.1259], ["Si", 0.875, 0.375, 0.1259], ["Si", 0.625, 0.625, 0.1259], ["Si", 0.875, 0.875, 0.1259], ["Si", 0.0013, 0.9999, 0.0846], ["Si", 0.2563, 0.2522, 0.0826], ["Si", 0.9912, 0.5081, 0.0845], ["Si", 0.248, 0.7553, 0.0824], ["Si", 0.5043, 0.9995, 0.0842], ["Si", 0.7437, 0.2572, 0.0859], ["Si", 0.4978, 0.5017, 0.0811], ["Si", 0.7491, 0.7503, 0.0811], ["Si", 0.1366, 0.3996, 0.0474], ["Si", 0.3927, 0.1307, 0.0411], ["Si", 0.1353, 0.8982, 0.0397], ["Si", 0.3757, 0.6327, 0.039], ["Si", 0.6292, 0.376, 0.0392], ["Si", 0.861, 0.1214, 0.0488], ["Si", 0.6356, 0.891, 0.0389], ["Si", 0.8691, 0.623, 0.0372], ["Si", 0.0031, 0.256, 0.0185], ["Si", 0.2905, 0.0015, 0.9959], ["Si", 0.0113, 0.7589, 0.0053], ["Si", 0.2152, 0.5445, 0.9977], ["Si", 0.5547, 0.2129, 0.9993], ["Si", 0.7218, 0.0585, 0.9968], ["Si", 0.4918, 0.7795, 0.0014], ["Si", 0.7844, 0.4396, 0.9914], ["N", 0.562, 0.7182, 0.6603], ["N", 0.1012, 0.7457, 0.8906], ["Si", 0.4, 0.3527, 0.636], ["Si", 0.6313, 0.6972, 0.5655], ["N", 0.1364, 0.694, 0.4319], ["Si", 0.6769, 0.2702, 0.5122], ["N", 0.5029, 0.3339, 0.5934], ["Si", 0.4735, 0.1955, 0.5686], ["N", 0.5369, 0.7363, 0.9514], ["Si", 0.5668, 0.4744, 0.711], ["Si", 0.1884, 0.7484, 0.5267], ["N", 0.8784, 0.4432, 0.6245], ["N", 0.2468, 0.4688, 0.9521], ["Si", 0.2166, 0.8856, 0.7118], ["N", 0.0836, 0.0398, 0.5371], ["Si", 0.9516, 0.576, 0.6075], ["N", 0.2857, 0.8016, 0.7494], ["N", 0.3156, 0.1697, 0.5774], ["N", 0.1749, 0.8834, 0.4823], ["N", 0.6127, 0.5817, 0.442], ["N", 0.2123, 0.5928, 0.546], ["Si", 0.7718, 0.7737, 0.8738], ["N", 0.7962, 0.1959, 0.6381], ["N", 0.5692, 0.3616, 0.7435], ["Si", 0.1167, 0.6644, 0.6768], ["N", 0.7145, 0.8978, 0.6259], ["N", 0.7903, 0.2745, 0.792], ["N", 0.3751, 0.8745, 0.9787], ["N", 0.6558, 0.5507, 0.5949], ["Si", 0.2576, 0.3923, 0.4826], ["Si", 0.2559, 0.2931, 0.852], ["N", 0.557, 0.6384, 0.5227], ["N", 0.9409, 0.8918, 0.445], ["N", 0.2005, 0.261, 0.719], ["N", 0.1849, 0.3593, 0.5305], ["Si", 0.9349, 0.2785, 0.7651], ["Si", 0.041, 0.6813, 0.9342], ["N", 0.2021, 0.8035, 0.8283], ["N", 0.9257, 0.2547, 0.7133], ["N", 0.7151, 0.51, 0.6901], ["Si", 0.2004, 0.3654, 0.7596], ["N", 0.3644, 0.1986, 0.6562], ["N", 0.2276, 0.8386, 0.569], ["Si", 0.391, 0.1849, 0.925], ["N", 0.0114, 0.2462, 0.5831], ["N", 0.9004, 0.3441, 0.9967], ["Si", 0.2318, 0.5645, 0.5997], ["N", 0.8381, 0.665, 0.6344], ["Si", 0.0642, 0.1493, 0.7173], ["Si", 0.37, 0.8084, 0.5942], ["N", 0.8502, 0.1791, 0.8737], ["N", 0.3302, 0.6764, 0.907], ["N", 0.9587, 0.5512, 0.5526], ["N", 0.9658, 0.0518, 0.6844], ["N", 0.4012, 0.9439, 0.6236], ["Si", 0.0517, 0.8017, 0.4618], ["N", 0.5236, 0.207, 0.5187], ["N", 0.0339, 0.1448, 0.7712], ["Si", 0.4274, 0.0721, 0.7859], ["Si", 0.8393, 0.5104, 0.9047], ["N", 0.2811, 0.1054, 0.95], ["Si", 0.6002, 0.3761, 0.9161], ["Si", 0.5959, 0.6567, 0.91], ["Si", 0.5588, 0.9364, 0.609], ["N", 0.233, 0.5245, 0.7559], ["N", 0.5396, 0.0985, 0.4417], ["Si", 0.9669, 0.1164, 0.5589], ["N", 0.2686, 0.0398, 0.7927], ["N", 0.2805, 0.6484, 0.6855], ["N", 0.1116, 0.8272, 0.6789], ["N", 0.9824, 0.8995, 0.6052], ["Si", 0.0503, 0.7278, 0.8396], ["N", 0.1171, 0.6604, 0.9811], ["Si", 0.3329, 0.8834, 0.477], ["Si", 0.5122, 0.9068, 0.8598], ["N", 0.439, 0.1072, 0.7335], ["Si", 0.4036, 0.7999, 0.9326], ["Si", 0.2078, 0.2928, 0.5766], ["N", 0.8438, 0.4548, 0.8538], ["N", 0.7855, 0.7653, 0.5562], ["N", 0.2405, 0.4294, 0.8788], ["Si", 0.2517, 0.7838, 0.8776], ["Si", 0.8895, 0.6766, 0.5248], ["Si", 0.5737, 0.0379, 0.719], ["Si", 0.7846, 0.3066, 0.8454], ["N", 0.0295, 0.0466, 0.9205], ["N", 0.6368, 0.3037, 0.8693], ["N", 0.3849, 0.4962, 0.4745], ["Si", 0.3138, 0.1589, 0.7061], ["N", 0.3582, 0.6555, 0.6101], ["Si", 0.0473, 0.9554, 0.6533], ["Si", 0.4343, 0.1543, 0.4782], ["Si", 0.8819, 0.5761, 0.8156], ["N", 0.9945, 0.53, 0.9204], ["N", 0.2632, 0.283, 0.7994], ["Si", 0.6589, 0.5568, 0.4919], ["Si", 0.6247, 0.4134, 0.5717], ["N", 0.6473, 0.4236, 0.5182], ["Si", 0.3426, 0.5186, 0.9108], ["Si", 0.9135, 0.9409, 0.932], ["Si", 0.6493, 0.2499, 0.7637], ["N", 0.0289, 0.7368, 0.51], ["N", 0.8159, 0.5611, 0.7703], ["N", 0.7378, 0.2806, 0.568], ["N", 0.4617, 0.4668, 0.6669], ["Si", 0.7246, 0.762, 0.656], ["N", 0.7838, 0.0351, 0.9486], ["Si", 0.3273, 0.639, 0.736], ["N", 0.0734, 0.2752, 0.9234], ["N", 0.1139, 0.4737, 0.4724], ["N", 0.7498, 0.7442, 0.7086], ["Si", 0.1202, 0.9449, 0.5806], ["N", 0.7569, 0.2196, 0.4736], ["N", 0.0419, 0.6054, 0.8079], ["Si", 0.298, 0.8837, 0.7968], ["N", 0.452, 0.9246, 0.8104], ["N", 0.0075, 0.6094, 0.7139], ["N", 0.3377, 0.7484, 0.5043], ["N", 0.9546, 0.8051, 0.9564], ["N", 0.3787, 0.8649, 0.4281], ["N", 0.7394, 0.4244, 0.9384], ["N", 0.8266, 0.0477, 0.5665], ["N", 0.6975, 0.1328, 0.7202], ["N", 0.044, 0.3931, 0.7693], ["Si", 0.7225, 0.1398, 0.5949], ["N", 0.5467, 0.1687, 0.8013], ["Si", 0.7513, 0.5297, 0.6398], ["N", 0.1143, 0.1069, 0.4458], ["Si", 0.1606, 0.1503, 0.8015], ["N", 0.7547, 0.6459, 0.9072], ["Si", 0.5428, 0.1861, 0.8536], ["N", 0.5075, 0.5083, 0.9098], ["N", 0.5133, 0.2598, 0.947], ["Si", 0.4087, 0.6153, 0.5082], ["N", 0.1253, 0.1909, 0.8517], ["Si", 0.1698, 0.039, 0.4907], ["Si", 0.1241, 0.4234, 0.9189], ["N", 0.2618, 0.406, 0.6103], ["N", 0.5975, 0.0459, 0.8754], ["N", 0.8845, 0.7197, 0.8418], ["N", 0.3902, 0.2151, 0.8736], ["N", 0.7939, 0.6389, 0.4835], ["N", 0.8294, 0.9157, 0.8867], ["N", 0.6071, 0.7784, 0.8704], ["Si", 0.0944, 0.498, 0.5254], ["Si", 0.8281, 0.6069, 0.7223], ["N", 0.1624, 0.0278, 0.623], ["N", 0.3765, 0.8894, 0.8898], ["N", 0.335, 0.0366, 0.493], ["N", 0.0965, 0.6078, 0.6261], ["Si", 0.1211, 0.1444, 0.9503], ["Si", 0.3115, 0.0803, 0.6236], ["Si", 0.5848, 0.7479, 0.7138], ["Si", 0.8352, 0.1517, 0.6892], ["Si", 0.7509, 0.0534, 0.8942], ["Si", 0.425, 0.6248, 0.6585], ["N", 0.5758, 0.0866, 0.5923], ["N", 0.5265, 0.8127, 0.5778], ["N", 0.3173, 0.2612, 0.4604], ["N", 0.2074, 0.0376, 0.7061], ["Si", 0.8306, 0.8935, 0.5871], ["N", 0.0968, 0.147, 0.0007], ["Si", 0.0688, 0.5467, 0.7602], ["N", 0.5512, 0.8937, 0.7216], ["Si", 0.0069, 0.1725, 0.8867], ["Si", 0.877, 0.301, 0.6072], ["N", 0.4907, 0.6234, 0.7308]]}, "definitions": "The barrier for holes is the channel's valence edge less the insulator's, and that for electrons is the insulator's conduction edge less the channel's. By our own rule, the glass's valence edge passes over one filled level for every 20 anions, which in oxides usually puts it 0.2 to 0.7 eV under the highest, and with nitrogen can put it further. Its conduction edge passes over up to as many empty levels that are spread over fewer than ten atoms.", "notes_on_the_results": {"why_null": "Most of this design's stacks have no gap, so charge can cross their interfaces and pin the line-up. The mean barriers are left null, as are those of each stack with no gap."}, "run_times": ["r²SCAN and HSE06 on the channel's crystal in our DFT code (8 atoms): 26 s on 16 vCPUs (Intel Xeon).", "melt, quench and vibrations of the glass with PET-MAD, 6 runs (133 atoms): 1,193 to 2,616 s each on 4 vCPUs (AMD EPYC, Intel Xeon).", "r²SCAN relaxation of the glass in our DFT code, 4 runs (133 atoms): 79 to 290 s each on 16 vCPUs (AMD EPYC, Intel Xeon).", "levels of the glass in our DFT code, once with HSE06 and twice with dielectric-dependent PBE0, 4 runs (133 atoms): 159 to 554 s each on 16 vCPUs (AMD EPYC).", "r²SCAN relaxation of the glass in our DFT code, with no result, 2 runs: 426 to 489 s each on 16 vCPUs (AMD EPYC, Intel Xeon).", "melt and quench of the insulator on the channel with PET-MAD, 10 runs (255 atoms): 858 to 1,888 s each on 16 vCPUs (AMD EPYC, Intel Xeon).", "r²SCAN relaxation of the stack in our DFT code, 10 runs (255 atoms): 91 to 230 s each on 16 vCPUs (AMD EPYC, Intel Xeon)."]}